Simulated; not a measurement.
{"formula": "Fe2As", "space_group": "P4/nmm", "property": "surface energy and work function", "of": {"face": "(1 0 1)", "termination": "Fe, with Fe at 0.70 Å and As at 1.40 Å beneath it as cut"}, "method": {"name": "r²SCAN on a slab", "program": "dft", "known_error": "In our r²SCAN tests on four faces of Fe and Ni, work functions were 0.25 to 1.0 eV too low, and Fe's mean surface energy matched measurement; other magnets' are untested."}, "notes": ["The slab was started in the crystal's magnetic order, and no other was tried at the face.", "The surface stress is rough: in our test on one face of a metal, it went from 0.8 to 1.9 N/m with the mesh and the thickness.", "The moments are sizes, for each element's outermost atoms, however deep those lie. Each is within a sphere whose radius is about 0.4 of its atom's shortest bond, so a change in that bond at the face changes the value by that alone.", "The cut parts a slightly buckled plane of atoms, and a face that ends in the whole plane can have very different values.", "The cut breaks 30.3 Fe–Fe (2.49 to 2.71 Å) and 22.8 Fe–As (2.50 to 2.71 Å) bonds per nm², for the two new faces together.", "The slab is bare and stoichiometric. A learned potential (PET-OMat) chose its cut and starting positions, from which r²SCAN relaxed it. A reconstruction may have been missed, and no other thickness was tried.", "The remaining notes are on the crystal's structure and ground state.", "r²SCAN puts the magnetic metals Cr, Fe and Co too low in energy beside many of their compounds, so one that has been made can seem unstable, most of all where that element is among its competing phases.", "r²SCAN can give a metal moments that are too large, or that the real one lacks, and can choose the wrong order."], "caution": "Some of these results are doubtful; see the notes after them.", "values": {"surface_energy_J_per_m2": 1.02, "work_function_eV": 4.61, "tensile_surface_stress_averaged_over_directions_N_per_m": -2.2, "outer_atoms_move_out_from_slab_middle_A": {"Fe": -1.94}, "moment_within_spheres_of_topmost_atoms_μB": {"Fe": 2.44}, "their_moment_within_spheres_in_the_crystal_μB": {"Fe": 2.94}}, "structure": {"origin_choice": 2, "cell": {"a": 3.83, "c": 5.72}, "sites": [["Fe", "2a", 0.75, 0.25, 0], ["Fe", "2c", 0.25, 0.25, 0.2793], ["As", "2c", 0.25, 0.25, 0.7186]], "relaxed_in": "r²SCAN", "starting_structure": "a measured one from the Crystallography Open Database", "slab": {"atoms": 48, "thickness_A": 12.7, "surface_cell": {"a": 3.83, "b": 13.77, "gamma": 90.0}}}, "ground_state": {"method": "r²SCAN", "program": "dft", "energy_above_hull_meV_per_atom": 42, "magnetic_order": "antiferromagnetic"}, "notes_on_the_results": {"notes": ["Relaxing forms new Fe–Fe bonds of 2.48 Å in place of severed ones.", "It moves Fe atoms by up to 1.9 Å, so the values are of a face that has rearranged, and may no longer end as it was cut.", "The remaining notes are on the crystal's structure and ground state.", "Its volume ends 7% larger than in the measured structure from which it began, which is beyond the usual error.", "Learned potentials relaxed some other structures of this formula and put them higher, and DFT didn't calculate them, so one may still be lower."]}, "run_times": {"this_property": ["The learned potential PET-OMat, first guess at the structure, which DFT may not use (12 atoms): 14 s on 4 vCPUs (AMD EPYC).", "The learned potential PET-OMat, screening and relaxations of candidate slabs, 3 runs (at most 96 atoms): from 64 s (1 face) to 7.7 min (12 faces) on 16 vCPUs (AMD EPYC), summing to 11 min.", "r²SCAN relaxation in a fixed cell, 3 runs (spin-polarised, cell with vacuum): from 17 s (12 atoms, 100 k-points, 5 steps) to 6.2 min (72 atoms, 20 k-points, 7 steps) on 16 vCPUs (AMD EPYC), summing to 8.2 min.", "r²SCAN single point, 6 runs (spin-polarised): from 19 s (12 atoms, 225 k-points, cell with vacuum) to 6.0 min (72 atoms, 40 k-points, cell with vacuum) on 16 vCPUs (AMD EPYC), summing to 10 min.", "Together these used 7.9 vCPU-hours.", "These runs were for 3 cuts of its faces together."]}}